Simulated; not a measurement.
{"formula": "Co3Ir2", "space_group": "P2/c", "property": "Bader charges", "method": {"name": "r²SCAN, with Bader's analysis of the density", "program": "our DFT code", "known_error": "In our tests on over 100 crystals, our DFT code's and VASP's mean charges of an element differed by 0.01 e in the median, and by about 0.3 e at most, in perchlorates, where our DFT code's match a calculation with all the electrons."}, "notes": ["A Bader charge is not an oxidation state: in a salt it's usually smaller, and in an alloy it also counts how the atoms share the space.", "Our own script averages the atoms' charges, and gives any maximum of the density on a bond between two like atoms of a non-metal or metalloid to those atoms.", "Electrons between the atoms, as in an electride, count as an atom's unless the density has a maximum there.", "The values leave out spin–orbit coupling.", "The remaining notes are on the crystal's structure and ground state.", "r²SCAN puts the magnetic metals Cr, Fe and Co too low in energy beside many of their compounds, so one that has been made can seem unstable, most of all where that element is among its competing phases.", "r²SCAN can give a metal moments that are too large, or that the real one lacks, and can choose the wrong order."], "values": {"mean_charges_e": {"Co": 0.26, "Ir": -0.4}, "mean_basin_volumes_Å3": {"Co": 10.3, "Ir": 15.8}}, "structure": {"cell": {"a": 11.41, "b": 4.479, "c": 4.933, "beta": 96.78}, "sites": [["Co", "2e", 0, 0.0824, 0.25], ["Co", "2f", 0.5, 0.589, 0.25], ["Co", "4g", 0.0856, 0.4083, 0.9189], ["Co", "4g", 0.409, 0.086, 0.3668], ["Ir", "4g", 0.1962, 0.0958, 0.5763], ["Ir", "4g", 0.3099, 0.4073, 0.9742]], "relaxed_in": "r²SCAN", "starting_structure": "a calculated one from the Alexandria database"}, "ground_state": {"method": "r²SCAN", "program": "our DFT code", "energy_above_hull_meV_per_atom": 72, "magnetic_order": "ferromagnetic"}, "run_times": {"this_property": ["Our DFT code, r²SCAN single point with Bader charges (20 atoms, 384 k-points, spin-polarised): 3.6 min on 16 vCPUs (Intel Xeon)."]}}